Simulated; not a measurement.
{"formula": "NaSnP", "space_group": "P6_3mc", "property": "band gap", "method": {"name": "HSE06, without phonons or spin–orbit coupling, but for the values that name the coupling", "program": "dft", "known_error": "In our tests on 150 semiconductors to which it gave 1 to 4 eV, HSE06 missed the measured gap by 0.3 eV on average, and was up to about 1 eV too narrow in ionic ones."}, "notes": ["HSE06's band edges were sought on its k-mesh, at points where the ground state's bands lie at or near their edges, and where its own levels pointed to a narrower gap. So a place that symmetry doesn't fix is usually taken from those bands, and is only rough.", "The change that spin–orbit coupling makes to the gap is from HSE06 made self-consistent with it.", "Coordinates of k are in the reciprocal axes of the conventional cell."], "structure": {"cell": {"a": 3.887, "c": 11.529}, "sites": [["Na", "2b", "1/3", "2/3", 0], ["Sn", "2a", 0, 0, 0.2215], ["P", "2b", "1/3", "2/3", 0.3353]], "relaxed_in": "r²SCAN+rVV10", "starting_structure": "a calculated one from the Materials Project"}, "values": {"band_gap_eV": 1.07, "gap_type": "indirect", "valence_top_at": "near k = (0.06, 0.05, 0)", "conduction_bottom_at": "near k = (0.4, 0, 0)", "least_direct_gap_eV": 1.8, "least_direct_gap_at": "Γ", "band_gap_with_spin_orbit_eV": 1.04, "least_direct_gap_with_spin_orbit_eV": 1.79}, "measured": ["The measured optical gap is 0.95 eV, from a Tauc plot for an indirect gap, at an unstated temperature, by diffuse reflectance, taken here to be of the form with space group P6_3mc (Arguilla et al., Journal of Materials Chemistry C, 2017).", "A measured optical gap includes the effect of vibrations, which usually narrow it, by as much as 1 eV in the widest gaps. The exciton's binding lowers it too, and only some calculations include that. It can lie above a calculated one where the gap is indirect or forbidden, or where it is read from a Tauc plot, which depends on the kind of transition that is assumed."], "ground_state": {"method": "r²SCAN+rVV10", "program": "dft", "energy_above_hull_meV_per_atom": 0, "band_gap_eV": 0.84, "band_gap_with_spin_orbit_eV": 0.81, "magnetic_order": "none"}, "run_times": {"this_property": ["HSE06 single point with band energies, 2 runs (6 atoms): 11 s (50 k-points, bands at 1 k-point) and 24 s (147 k-points, bands at 6 k-points) on 16 vCPUs (AMD EPYC).", "HSE06+SOC single point with band energies (6 atoms, 50 k-points, bands at 1 k-point): 68 s on 16 vCPUs (AMD EPYC).", "Together these used 27 vCPU-minutes."]}}